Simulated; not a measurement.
{"formula": "Cs3Sb2Br9", "space_group": "P-3m1", "property": "relaxed structure and ground state", "method": {"name": "r²SCANh", "program": "dft", "in_general": "The crystal is relaxed with density functional theory in a plane-wave PAW code, using r²SCANh, a hybrid of r²SCAN with a tenth of exact exchange, with spin. DFT starts from a learned potential's guess (PET-MAD or PET-OMat) where that lies near the starting structure, and from the starting structure too where the guess goes far. A few collinear magnetic orders are tried wherever a moment survives, and the relaxation keeps the starting symmetry unless such an order lowers it. All this is at 0 K, for perfectly ordered crystals, without zero-point energy, spin–orbit coupling, a Hubbard U or long-range dispersion forces. Here r²SCAN relaxes each crystal first and searches its magnetic orders. r²SCANh then relaxes it again on a coarser k-mesh, and its energy is corrected to the usual mesh by the change that r²SCAN shows between the two. That leaves an error of about 2 meV per atom in an insulator, and up to 20 in a metal. Where both functionals give a crystal no moments and a gap of over 0.15 eV, and r²SCAN shows that the coarser mesh displaces its structure, that is corrected in the same way."}, "structure": {"cell": {"a": 7.976, "c": 9.784}, "sites": [["Cs", "1a", 0, 0, 0], ["Cs", "2d", "1/3", "2/3", 0.3285], ["Sb", "2d", "1/3", "2/3", 0.8113], ["Br", "3e", 0.5, 0, 0], ["Br", "6i", 0.172, 0.828, 0.6631]], "relaxed_in": "r²SCANh", "starting_structure": "a measured one from the Crystallography Open Database", "before_relaxation": {"space_group": "P-3m1", "cell": {"a": 7.93, "c": 9.716}, "sites": [["Cs", "1a", 0, 0, 0], ["Cs", "2d", "1/3", "2/3", 0.315], ["Sb", "2d", "1/3", "2/3", 0.82], ["Br", "3e", 0.5, 0, 0], ["Br", "6i", 0.163, 0.837, 0.655]]}}, "values": {"volume_Å3_per_atom": 38.5, "density_g_per_cm3": 4.19, "formation_energy_eV_per_atom": -1.365, "band_gap_eV": 2.58, "least_direct_gap_eV": 2.59, "magnetic_order": "none"}, "measured": ["Measured at an unlisted temperature: a = 7.930 Å and c = 9.716 Å (Izvestiya Akademii Nauk SSSR, Neorganicheskie Materialy 29, 410, 1993; COD 1537138). The relaxed volume is 1.9% larger. In the measured cell, the relaxed fractional coordinates put every atom within 0.15 Å of its measured place."], "notes_on_the_results": {"notes": ["Relaxed Cs₃Sb₂Br₉: space group P-3m1, 14 atoms in the primitive cell, 38.50 Å³ per atom, 4.19 g/cm³", "Neighbours: Cs1 has 12 Br (6 at 3.99 and 6 at 4.06 Å) [CsBr₁₂ cuboctahedron]. Cs2 has 12 Br (3 at 3.95, 3 at 3.96 and 6 at 3.99 Å) [CsBr₁₂ cuboctahedron]. Sb has 6 Br (3 at 2.66 and 3 at 2.95 Å). Br1 has 2 Sb at 2.95 Å (180° apart) and 4 Cs (2 at 3.95 and 2 at 3.99 Å). Br2 has 1 Sb at 2.66 Å and 4 Cs (1 at 3.96, 2 at 3.99 and 1 at 4.06 Å).", "DFT ends in this structure both from the starting structure and from a learned potential's guess.", "Formation energy: −1.365 eV per atom, from bcc Cs (space group Im-3m), rhombohedral Sb (space group R-3m) and solid Br₂ (space group Cmce).", "Magnetism: no moments.", "r²SCAN had relaxed the crystal to 38.59 Å³ per atom.", "Band gap (r²SCANh): 2.58 eV, indirect, from Γ to a point near k = (0, 0.21, 0.37). The least direct gap is 2.59 eV, at Γ. On this structure r²SCAN's gap is 2.14 eV, and direct. Here k is in the reciprocal axes of the conventional cell."]}, "run_times": {"this_calculation": ["r²SCAN single point, 4 runs (14 atoms): from 5 s (18 k-points) to 22 s (18 k-points, spin-polarised) on 4 vCPUs, summing to 49 s.", "r²SCAN relaxation, 3 runs (14 atoms): from 14 s (18 k-points, 5 steps) to 22 s (100 k-points, 2 steps) on 4 vCPUs, summing to 53 s.", "r²SCANh relaxation (14 atoms, 18 k-points, 6 steps): 55 s on 16 vCPUs (AMD EPYC).", "r²SCAN single point with band energies (14 atoms, 18 k-points, bands at 44 k-points): 8 s on 16 vCPUs (AMD EPYC).", "r²SCAN single point with band energies, 2 runs (14 atoms, 18 k-points): 8 s (bands at 12 k-points) and 10 s (bands at 21 k-points) on 4 vCPUs (AMD EPYC).", "r²SCANh single point with band energies (14 atoms, 18 k-points, bands at 1 k-point): 15 s on 16 vCPUs (AMD EPYC).", "Together these used 29 vCPU-minutes."]}}